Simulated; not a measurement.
{"formula": "TaMnAl2", "space_group": "P4mm", "property": "optical response and colour of a metal", "method": {"name": "r²SCAN", "program": "dft", "known_error": "In our tests on 21 metals, its reflectance near 633 nm missed the measured one by 4 percentage points in the median, but by 19 to 28 in copper, TiN and AuAl₂, and in an earlier test by 38 in VN."}, "notes": ["The spectrum is that of independent particles, without local fields or spin–orbit coupling. The free electrons' damping isn't calculated, but taken as 0.1 eV. The transitions between bands are smeared by 0.1 eV, and their lifetimes, which would smooth peaks and dips, are left out.", "A reflectance is a flat surface's at normal incidence, and the colour is that of its mirror reflection in daylight. They and ε are means over polarisations. The film is free-standing and has that mean ε, and the sunlight is AM1.5G. The sphere is far smaller than the wavelength, and a value for a range is a mean over photon energy.", "The lowest plasmon is taken as the first energy at which ε₁ rises through zero with an ε₂ under 2, or under 5 if that zero is sharp. The strongest peak of energy loss can lie far higher. Over 8 eV ε₁ often grazes zero, so the plasmon can be many eV wide, and another zero could have counted. Its energy hasn't been tested against measurement."], "structure": {"cell": {"a": 3.076, "c": 6.094}, "sites": [["Ta", "1a", 0, 0, 0], ["Mn", "1b", 0.5, 0.5, 0.2312], ["Al", "1a", 0, 0, 0.4503], ["Al", "1b", 0.5, 0.5, 0.7146]], "relaxed_in": "r²SCAN", "starting_structure": "a calculated one from the Alexandria database"}, "values": {"unscreened_plasma_energy_of_free_electrons_eV": 3.02, "least_unscreened_plasma_energy_over_polarisations_eV": 2.42, "polarisation_of_plasmon_and_onset": "across c", "lowest_plasmon_eV": 19.59, "interband_onset_eV": null, "reflectance_percent": {"450 nm": 56, "550 nm": 53, "633 nm": 52, "650 nm": 52}, "permittivity_at_633_nm": {"ε1": 22, "ε2": 24}, "interband_ε2": {"0.5 eV": 16, "0.75 eV": 16, "1 eV": 6.5, "1.25 eV": 7.5, "1.5 eV": 22, "2 eV": 23, "3 eV": 29, "5 eV": 13}, "colour_CIELAB": {"L*": 78, "a*": -1, "b*": -3, "C*": 3}, "sunlight_absorbed_by_an_opaque_piece_percent": 48, "daylight_through_a_10_nm_film_percent": 15, "width_of_hyperbolic_range_eV": 0.0, "absorption_of_a_small_sphere_in_water_um2_per_um3": {"400 to 700 nm": 6.1, "700 to 1350 nm": 2.1}, "mean_interband_ε2_from_800_to_2500_nm": 13}, "ground_state": {"method": "r²SCAN", "program": "dft", "energy_above_hull_meV_per_atom": 196, "magnetic_order": "none"}, "notes_on_the_results": {"notes": ["The free electrons' plasma energy is 3.02 eV (3.3 across c and 2.4 along c). The plasmon is given for light polarised across c, where the crystal conducts best. That polarisation's ε₁ first rises through zero at 0.47 eV, but with an ε₂ of 31 that is too damped to count as a plasmon. The lowest zero that is sharp, or has little loss, is the plasmon at 19.59 eV.", "Up to 8 eV, the mean ε₂ of the transitions between bands has local peaks of 18 at 0.6 eV and 32 at 2.6 eV. For light polarised across c, the ε₂ of the transitions between bands is already over 1 at 0.3 eV, the lowest energy that is looked at, so no onset is given. A clear window, in which it stays under 1 just above the plasmon, is looked for only where the plasmon lies under 5 eV.", "Between 0.5 and 5 eV, a small sphere of it in water absorbs with its most prominent peak at 0.92 eV, where its cross-section for each volume is 3.5 μm² per μm³ and ε is 5.8 + 13i for the polarisation that absorbs most. By 5 eV that cross-section has risen further, to 40. The sphere's plasmon needs ε₁ near −3.5 and a small ε₂.", "From 3.40 eV to 3.79 eV, ε₁ is negative for one polarisation and positive for another. But to count as hyperbolic it has to be larger in size than ε₂ in both, and no such range is 0.05 eV wide. Within that stretch it comes nearest at 3.53 eV, where ε is −3.7 + 27i across c and 3.7 + 25i along c."]}, "run_times": {"this_property": ["r²SCAN single point with independent-particle optics (4 atoms, 980 k-points, 245-point k-mesh for the optics, 47 bands, k·p interpolation between the k-points): 41 s on 4 vCPUs (Intel Xeon)."]}}